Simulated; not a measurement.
{"formula": "C15H18O2", "space_group": "P-1", "property": "refractive index and optical absorption", "method": {"name": "r²SCAN+rVV10 by independent particles, moved to HSE06's gap, without excitons, local fields, phonons or spin–orbit coupling", "program": "dft", "known_error": "In our tests on three crystals of molecules or rare-gas atoms the refractive index was 6 to 9% too high, partly because their relaxed cells are denser than the measured ones."}, "notes": ["Local fields, which are strong in a molecule or a molecular ion, would lower the index most along its bonds, and can halve the birefringence, though they hardly changed a carbonate's.", "The onsets rest on HSE06's gap, which is too narrow in such crystals, and leave out excitons, which lower a real edge and so take back much of that error, or reverse it. In our two tests, that gap lay 0.3 and 0.4 eV above the measured edge of absorption.", "Coordinates of k are in the reciprocal axes of the conventional cell.", "The remaining notes are on the crystal's structure and ground state.", "In a crystal of molecules, the gap in r²SCAN+rVV10 was typically 35 to 45% narrower than by G₀W₀ in our tests."], "caution": "The crystal's structure or ground state is in some doubt; see the notes after the results.", "structure": {"cell": {"a": 5.425, "b": 11.327, "c": 11.327, "alpha": 113.61, "beta": 99.44, "gamma": 88.62}, "sites": [["C", "2i", 0.0177, 0.1902, 0.1231], ["C", "2i", 0.0481, 0.8576, 0.686], ["C", "2i", 0.091, 0.2134, 0.9277], ["C", "2i", 0.0941, 0.6727, 0.4716], ["C", "2i", 0.0981, 0.2113, 0.2617], ["C", "2i", 0.0946, 0.3462, 0.6517], ["C", "2i", 0.1297, 0.8094, 0.5702], ["C", "2i", 0.1706, 0.2298, 0.0561], ["C", "2i", 0.1252, 0.4873, 0.7468], ["C", "2i", 0.1438, 0.8439, 0.1381], ["C", "2i", 0.2171, 0.868, 0.9445], ["C", "2i", 0.2829, 0.8958, 0.539], ["C", "2i", 0.298, 0.2876, 0.3379], ["C", "2i", 0.2962, 0.8854, 0.0738], ["C", "2i", 0.3046, 0.5095, 0.8725], ["H", "2i", -0.0582, 0.5227, 0.7698], ["H", "2i", 0.0353, 0.6118, 0.5172], ["H", "2i", 0.0302, 0.288, 0.6989], ["H", "2i", 0.1014, 0.9574, 0.7499], ["H", "2i", 0.2146, 0.2436, 0.8779], ["H", "2i", 0.1889, 0.545, 0.6985], ["H", "2i", 0.2737, 0.6397, 0.4411], ["H", "2i", 0.2056, 0.8568, 0.2387], ["H", "2i", 0.2759, 0.3103, 0.6257], ["H", "2i", 0.3554, 0.273, 0.104], ["H", "2i", 0.2351, 0.4593, 0.926], ["H", "2i", 0.3418, 0.8983, 0.8952], ["H", "2i", 0.3548, 0.2967, 0.4373], ["H", "2i", 0.4118, 0.3399, 0.3031], ["H", "2i", 0.3283, 0.6117, 0.9376], ["H", "2i", 0.4091, 0.0672, 0.5876], ["H", "2i", 0.479, 0.9302, 0.1243], ["H", "2i", 0.5111, 0.5265, 0.1476], ["O", "2i", 0.2904, 0.0197, 0.6154], ["O", "2i", 0.3988, 0.8523, 0.4462]], "relaxed_in": "r²SCAN+rVV10", "starting_structure": "a measured one from the Crystallography Open Database"}, "values": {"refractive_index_at_long_wavelengths": 1.73, "electronic_permittivity": 2.99, "refractive_index_at_589_nm": 1.78, "refractive_index_at_589_nm_by_polarisation": {"at 30° from b": 1.56, "at 42° from a": 1.85, "at 20° from c": 1.91}, "birefringence_at_long_wavelengths": 0.297, "birefringence_at_589_nm": 0.351, "abbe_number": 17, "onset_of_direct_absorption_at_1_per_μm_eV": 3.57, "onset_above_band_gap_eV": 0.06, "onset_of_direct_absorption_at_10_per_μm_eV": 3.63, "direct_absorption_at_589_nm_per_μm": 0, "efficiency_of_an_ideal_solar_cell_0.5_μm_thick_by_direct_absorption_percent": 1.0}, "ground_state": {"method": "r²SCAN+rVV10", "program": "dft", "energy_above_hull_meV_per_atom": 145, "magnetic_order": "none"}, "notes_on_the_results": {"notes": ["Every transition is moved up by 0.75 eV, which makes the least direct gap 3.52 eV, as in HSE06. That is also its band gap.", "The transition across r²SCAN+rVV10's least direct gap, at the zone-boundary point k = (0.5, −0.5, 0), is forbidden or nearly so: its Kane energy 2|p|²/m is under 0.01 eV. The first transition at that point whose mean Kane energy is 1 eV or more lies 0.99 eV higher.", "Some polarisation reaches 1 per μm at 3.56 eV, and at 4.61 eV all of them do, a spread of 1.04 eV. The first polarisation lies at 21° from a and the last at 16° from b, 79° apart.", "Up to 11 eV, the mean ε₂, smoothed by 0.1 eV, has 5 peaks, of which the lowest in energy and the most prominent are 1.2 at 3.7 eV, 3.8 at 4.9 eV, 3.1 at 6.1 eV and 1.0 at 7.6 eV.", "The remaining notes are on the crystal's structure and ground state.", "The crystal's relaxation moved far from the starting structure.", "Its volume ends 8% smaller than in the measured structure from which it began. The calculation leaves out thermal and zero-point expansion."]}, "run_times": {"this_property": ["HSE06 single point with band energies (70 atoms, 20 k-points, bands at 6 k-points): 34 s on 32 vCPUs (Intel Xeon).", "r²SCAN+rVV10 single point with independent-particle optics (70 atoms, 36 k-points, 18-point k-mesh for the optics, 249 bands, k·p interpolation between the k-points): 34 s on 16 vCPUs (AMD EPYC).", "r²SCAN+rVV10 single point with independent-particle optics (70 atoms, 36 k-points, 1 k-point for the optics, 95 empty bands): 54 s on 16 vCPUs (Intel Xeon).", "Together these used 42 vCPU-minutes."]}}